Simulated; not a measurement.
{"formula": "TcOCl2", "space_group": "Immm", "property": "electric field gradients and quadrupole couplings", "method": {"name": "r²SCAN+rVV10", "program": "dft", "known_error": "In our tests on 74 crystals, none a known magnet or with a U, 83 quadrupole couplings lay typically 10% from the measured ones, but small ones can be far off, and in four salts with nearly degenerate d orbitals Fe's Mössbauer splittings were mostly 1.6 to 3 times too large."}, "notes": ["The gradients are for atoms at rest. Vzz is the tensor's principal value of largest size. A coupling is the size of eQVzz/h, for the isotope's tabulated quadrupole moment Q (Stone, IAEA, INDC(NDS)-0833, 2021).", "The remaining notes are on the crystal's structure and ground state.", "Without a U, r²SCAN+rVV10 can turn an insulating oxide or halide with moments into a metal.", "r²SCAN+rVV10 can give a metal moments that are too large, or that the real one lacks, and can choose the wrong order."], "caution": "Some of these results are doubtful; see the notes after them.", "values": {"sites": {"Tc": {"Vzz_1e21_V_per_m2": -18.5, "asymmetry": 0.04, "isotope": "99Tc", "quadrupole_coupling_size_MHz": 57.6, "highest_NQR_line_MHz": 9.6}, "O": {"Vzz_1e21_V_per_m2": null}, "Cl": {"Vzz_1e21_V_per_m2": -16.5, "asymmetry": 0.14, "Vzz_axis": "along b", "isotope": "35Cl", "quadrupole_coupling_size_MHz": 32.5, "highest_NQR_line_MHz": 16.3}}}, "structure": {"cell": {"a": 3.373, "b": 3.682, "c": 11.955}, "sites": [["Tc", "2a", 0, 0, 0], ["O", "2d", 0.5, 0, 0.5], ["Cl", "4j", 0.5, 0, 0.1445]], "relaxed_in": "r²SCAN+rVV10", "starting_structure": "a calculated one from the Alexandria database"}, "ground_state": {"method": "r²SCAN+rVV10", "program": "dft", "energy_above_hull_meV_per_atom": 76, "magnetic_order": "antiferromagnetic"}, "notes_on_the_results": {"notes": ["In 10²¹ V/m², Vzz comes out as +0.8 (asymmetry 0.06) at O. That isn't given as a value, since it changes much with the k-points.", "By Löwdin's projections, Cl's p orbital along the axis of Vzz holds 1.94 electrons, and the two across it 1.69 each on average. These counts move charge from anions to cations, so they compare only between sites with like neighbours, and to about 0.03 electron. In our tests such counts followed large changes of a gradient, but not always those of about 10%.", "At Tc, a coarser mesh of k-points may change the gradient by up to a quarter, or by 0.04 × 10²¹ V/m² where it is small.", "The gradients are those of the magnetic state, whose order, uneven filling of the orbitals or slight distortion can give a site a gradient or an asymmetry that the structure's symmetry forbids. Where it makes a site's atoms differ, the largest is given. Vzz runs from +0.73 to +0.80 at O. An NQR line leaves out the hyperfine field of that order, which would split it."]}, "run_times": {"this_property": ["r²SCAN+rVV10 single point with electric field gradients, 2 runs (16 atoms, spin-polarised): 38 s (324 k-points) and 46 s (735 k-points) on 16 vCPUs (AMD EPYC).", "r²SCAN+rVV10 single point (16 atoms, 324 k-points, spin-polarised): 44 s on 16 vCPUs (AMD EPYC).", "Together these used 34 vCPU-minutes."]}}